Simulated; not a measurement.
{"subject": "Diffusion of one H adatom on bare θ-TaN(0001), ending in Ta", "series": ["Adatoms on bare θ-TaN(0001), ending in Ta, in which the adatom changes", "H adatoms on bare faces of compounds and semiconductors, in which the substrate changes"], "substrate": "The cell has Ta₄₈N₃₆ and one adatom, in 10.15 × 10.15 Å at 120°, and is 24.1 Å high. The slab was cut from the bulk crystal, with 7 atomic layers, and Ta outermost on both sides. The lowest 3 are held at the bulk's places. Its lattice constants are r²SCAN+rVV10's. θ-TaN has the structure of WC, and isn't the usual hexagonal phase, ε. Barrier films are mostly cubic or amorphous. The clean slab was relaxed in each semilocal method, also from one random shake, which found nothing lower by over 0.02 eV.", "method": {"rev-vdW-DF2": "Plane-wave PAW in the DFT code, with a cutoff of 510 eV (the middle of a smooth one), 3 × 3 k-points centred on Γ, Gaussian smearing of 0.15 eV extrapolated to zero, and a dipole correction. Sites and saddles were run without spin, unless a test of each found a lower magnetic state. Each site and saddle is converged to 0.03 eV/Å on DFT's own forces, and each saddle's DFT curvature along its path is negative or nearly zero, unless a doubt says otherwise. Forces had an SCF tolerance of 1e-6 eV an atom, which is looser than the default. Each energy had the default, and the program's search for lower electronic states. In a magnetic slab that search keeps the order of the slab's moments.", "r²SCAN+rVV10": "Converged in the same way in the same cell, with a cutoff of 510 eV. Its points began at rev-vdW-DF2's, and it had no search of its own for other sites or paths.", "RPBE": "Converged in the same way in the same cell, with a cutoff of 510 eV. Its points began at rev-vdW-DF2's, and it had no search of its own for other sites or paths.", "search": "The learned potential PET-MAD-S v1.6.0 and then PET-OMat-S v1.0.0, corrected to this case's 13 rev-vdW-DF2 points, proposed the structures. From 6 unlike places it found 2 sites and traced 2 paths between sites. Exchange with the surface's atoms isn't covered. Every energy here is DFT's, but which sites a saddle joins, and the stability of each point in other directions, rest on that corrected potential.", "left_out": "The energies have no zero-point or thermal part, and no spin–orbit coupling. The cell is neutral, and the surface has no defects but those named."}, "known_errors": ["Against 87 measured barriers on flat faces, mostly of metals, r²SCAN+rVV10's median error is 26% (0.08 eV), more often too high than too low, which misses our mark of 20%. Between cases that share an adatom or a substrate and differ by over 0.1 eV, it has the right order in 169 of 186 pairs, with a mean error of 47% of the mean difference. The measurements have errors too, and those of different laboratories sometimes differ severalfold. Only 9 of them aren't on metals (Ge(001), Si(001), TiO2(110), graphene), and there the median error is 31% (0.09 eV), or 26% in PBEsol.", "Against 26 measured adsorption energies of metal atoms, nearly all on metals, r²SCAN+rVV10's median error is 26% (0.53 eV; always guessing the measured median gives 15%), and it binds too strongly in 21. That misses our mark of 10%.", "A harder search from other starts, begun on another potential, was made for 19 random cases of this sort (4 slower ones, on the less symmetric faces above all, had not ended, and may do worse). It changed 1 of 18 barriers by over 0.03 eV (+0.12 eV), and 3 more had a value in only one of the searches. Rearranged structures are only met by chance, and it met one over 0.1 eV below the usual search's lowest in 4 of those cases. In one its lowest site was 0.1 eV (3%) lower.", "Thicker or wider slabs of this sort weren't tried with an adatom."], "meanings": "An adsorption energy is from the clean slab and the free atom, and is negative where the atom binds. A barrier for hopping is the highest saddle on the lowest route that was found from the adatom's lowest site to a copy of it, less that site's energy. A structure counts as rearranged, and not as a site, if an atom of the slab has left its place, or if the adatom lies over 2 Å below where it would touch the slab from above (by covalent radii).", "doubts": ["Some of these results are doubtful; see the notes after them."], "energies_eV": {"barrier for hopping, in the easiest direction": {"rev-vdW-DF2": 0.35, "r²SCAN+rVV10": 0.338, "RPBE": 0.339}, "adsorption energy": {"rev-vdW-DF2": -3.746, "r²SCAN+rVV10": -3.803, "RPBE": -3.48}}, "agreement_between_methods": ["The barrier for hopping spans 0.012 eV among these 3 methods, or 4% of their mean size.", "The adsorption energy spans 0.323 eV among these 3 methods, or 9% of their mean size.", "They agree on the sign of each energy that more than one of them gives."], "rates_per_second": {"about": "At 25, 100, 250 and 400 °C, for crossing one copy of that saddle from the site that its barrier counts from, by transition-state theory with no tunnelling or recrossing. Every method takes rev-vdW-DF2's prefactors, which treat the adatom alone, on a held slab, as a quantum harmonic oscillator. The prefactors haven't been checked against measurements, and an error of 0.1 eV in a barrier changes a rate 49-fold at 25 °C and 5.6-fold at 400 °C.", "hopping, in the easiest direction": {"prefactor": "2.8e13, 2.5e13, 2.3e13, 2.3e13 (from vibrations of 32.5, 32.9 and 32.9 THz at the site, and 36.6 and 42.9 THz across the saddle)", "rev-vdW-DF2": "3.4e7, 4.7e8, 9.9e9, 5.5e10", "r²SCAN+rVV10": "5.4e7, 6.9e8, 1.3e10, 6.7e10", "RPBE": "5.2e7, 6.7e8, 1.3e10, 6.6e10", "fastest_over_slowest": "1.6, 1.5, 1.3, 1.2"}}, "routes_in_rev-vdW-DF2": {"barrier for hopping, in the easiest direction": "Routes of this height span the whole plane. On the corrected potential one of them has 2 moves, of 1.7 and 1.7 Å, and advances by (2.5, -1.5) Å."}, "sites_and_saddles_in_rev-vdW-DF2": {"lowest site": {"nearest_neighbours_A": "3 Ta at 2.00", "height_over_the_clean_slab's_outermost_atom_A": 1.08, "most_displaced_atom_of_the_slab": "Ta, by 0.01 Å", "adatom's_Bader_charge_e": -0.62, "adatom's_Hirshfeld_moment_muB": 0.0, "change_in_the_work_function_eV": -0.01, "atoms_around_the_adatom_A": "H 0.00 0.00 0.00; Ta -1.69 0.00 -1.08; Ta 0.85 1.46 -1.08; Ta 0.85 -1.46 -1.08; N -0.85 1.47 -2.54; N 1.69 0.00 -2.54; N -0.85 -1.47 -2.54; Ta -1.70 2.94 -1.08; Ta 3.40 0.00 -1.08; Ta -1.70 -2.94 -1.08"}, "saddle of the hop": {"energy_over_the_lowest_site_eV": 0.35, "nearest_neighbours_A": "2 Ta at 1.93", "height_over_the_clean_slab's_outermost_atom_A": 1.25, "most_displaced_atom_of_the_slab": "Ta, by 0.04 Å", "adatom's_Bader_charge_e": -0.54, "adatom's_Hirshfeld_moment_muB": 0.0, "change_in_the_work_function_eV": -0.04, "adatom's_rough_share_of_the_motion_along_the_path": 0.98, "atoms_around_the_adatom_A": "H 0.00 0.00 0.00; Ta -1.22 0.84 -1.24; Ta 1.34 -0.63 -1.24; Ta -1.24 -2.15 -1.25; N -0.37 -0.64 -2.70; Ta 1.33 2.30 -1.25; N -0.37 2.29 -2.71; N 2.17 0.82 -2.71; Ta -3.75 -0.64 -1.25; Ta 1.32 -3.57 -1.25; N 2.17 -2.12 -2.71; N -2.92 0.82 -2.71; Ta -1.22 3.75 -1.25; Ta 3.86 0.82 -1.25"}, "other site 1": {"energy_over_the_lowest_site_eV": 0.157, "nearest_neighbours_A": "1 Ta at 2.04, 2 Ta at 2.05", "height_over_the_clean_slab's_outermost_atom_A": 1.11, "most_displaced_atom_of_the_slab": "Ta, by 0.03 Å", "adatom's_Bader_charge_e": -0.55, "adatom's_Hirshfeld_moment_muB": 0.0, "change_in_the_work_function_eV": -0.06, "atoms_around_the_adatom_A": "H 0.00 0.00 0.00; Ta -0.86 -1.49 -1.11; Ta 1.72 0.00 -1.11; Ta -0.86 1.49 -1.11; N 0.00 0.00 -2.56; Ta 1.69 -2.93 -1.11; Ta -3.39 0.00 -1.11; Ta 1.69 2.94 -1.11; N 0.00 -2.93 -2.57; N 2.54 -1.46 -2.57; N -2.54 -1.47 -2.57; N 2.54 1.47 -2.57; N -2.54 1.47 -2.57; N 0.00 2.94 -2.57"}}, "clean_surface": {"work_function_eV": {"rev-vdW-DF2": 5.22, "r²SCAN+rVV10": 5.22, "RPBE": 4.92}, "top_layer's_d_band_centre_from_the_Fermi_level_eV": {"rev-vdW-DF2": {"Ta": 1.27}}, "largest_Hirshfeld_moment_of_an_atom_muB": {"rev-vdW-DF2": 0.0, "r²SCAN+rVV10": 0.32, "RPBE": 0.0}}, "free_atom": {"moment_muB": {"rev-vdW-DF2": 1.0, "r²SCAN+rVV10": 1.0, "RPBE": 1.0}}, "notes_on_the_results": {"doubts": ["For the lowest site and clean slab, the program warned in r²SCAN+rVV10 that a lower magnetic order may exist.", "For the clean slab, the program warned in r²SCAN+rVV10 that it couldn't confirm the electronic state as the lowest.", "The clean slab is magnetic in r²SCAN+rVV10 (up to 0.32 μB on an atom), but not in rev-vdW-DF2 and RPBE. That magnetism may be an error of the functional, which its values then carry."]}, "run_times": ["r²SCAN+rVV10 relaxation of a clean slab (84 atoms): 3,736 s on 16 vCPUs (AMD EPYC).", "rev-vdW-DF2 relaxation of a clean slab, 2 runs (84 atoms): 76 to 416 s each on 16 vCPUs (AMD EPYC).", "search for sites and paths on the learned potential PET-MAD-S v1.6.0 (85 atoms): 71 s on 8 vCPUs (AMD EPYC).", "rev-vdW-DF2 single points that steer the search in the DFT code (85 atoms): 421 s on 16 vCPUs (AMD EPYC 9755).", "search for sites and paths on the learned potential PET-OMat-S v1.0.0, corrected to the DFT points so far, 3 runs (85 atoms): 113 to 132 s each on 8 vCPUs (AMD EPYC, Intel Xeon).", "rev-vdW-DF2 points that settle a minimum, and its search for lower states, in the DFT code, 2 runs (85 atoms): 549 to 797 s each on 16 vCPUs (AMD EPYC, Intel Xeon).", "rev-vdW-DF2 points that settle a saddle, and its search for lower states, in the DFT code (85 atoms): 1,023 s on 16 vCPUs (Intel Xeon).", "rev-vdW-DF2 single point of a clean slab, with the search for lower states, in the DFT code (84 atoms): 363 s on 16 vCPUs (AMD EPYC).", "rev-vdW-DF2 states of a free atom in the DFT code (1 atoms): 23 s on 8 vCPUs (AMD EPYC).", "rev-vdW-DF2 single points for the adatom's vibrations in the DFT code, 2 runs (85 atoms): 330 to 835 s each on 16 vCPUs (Intel Xeon).", "r²SCAN+rVV10 single point of a clean slab, with the search for lower states, in the DFT code (84 atoms): 2,567 s on 16 vCPUs (AMD EPYC).", "r²SCAN+rVV10 states of a free atom in the DFT code (1 atoms): 43 s on 8 vCPUs (AMD EPYC).", "r²SCAN+rVV10 points that settle a minimum, and its search for lower states, in the DFT code, 2 runs (85 atoms): 3,309 to 6,693 s each on 16 vCPUs (AMD EPYC, AMD EPYC 9755).", "r²SCAN+rVV10 points that settle a saddle, and its search for lower states, in the DFT code (85 atoms): 4,601 s on 16 vCPUs (AMD EPYC 9755).", "RPBE relaxation of a clean slab, 2 runs (84 atoms): 134 to 441 s each on 16 vCPUs (AMD EPYC).", "RPBE single point of a clean slab, with the search for lower states, in the DFT code (84 atoms): 514 s on 16 vCPUs (AMD EPYC).", "RPBE states of a free atom in the DFT code (1 atoms): 10 s on 8 vCPUs (AMD EPYC).", "RPBE points that settle a minimum, and its search for lower states, in the DFT code, 2 runs (85 atoms): 1,163 to 1,481 s each on 16 vCPUs (Intel Xeon, Intel Xeon Platinum 8488C).", "RPBE points that settle a saddle, and its search for lower states, in the DFT code (85 atoms): 1,053 s on 16 vCPUs (Intel Xeon)."]}